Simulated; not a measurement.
{"formula": "CaTi4O8", "space_group": "C2/m", "property": "a calculation that gave no result", "of": {"calculation": "magnetocrystalline anisotropy", "settings": {"functional": "r2SCAN", "self-consistent": false}}, "method": {"name": "magnetocrystalline anisotropy, for the crystal as relaxed in r²SCAN+U (U = 1.4 eV on Ti)", "program": "dft"}, "notes": ["The remaining notes are on the crystal's structure and ground state.", "r²SCAN+U can choose the wrong magnetic order, or give one to a crystal that really has none.", "A U can give moments to a compound with one d electron that really has none, as it does the metal SrVO₃, and VO₂, whose ions really pair.", "With a U, an order of the d orbitals can distort a crystal far more than it really does."], "caution": "The crystal's structure or ground state is in some doubt; see the notes after the results.", "structure": {"cell": {"a": 10.417, "b": 5.969, "c": 6.511, "beta": 121.31}, "sites": [["Ca", "2a", 0, 0, 0], ["Ti", "2c", 0, 0, 0.5], ["Ti", "2d", 0, 0.5, 0.5], ["Ti", "4f", 0.25, 0.25, 0.5], ["O", "4i", 0.2237, 0, 0.673], ["O", "4i", 0.2629, 0, 0.3102], ["O", "8j", 0.0298, 0.2493, 0.3112]], "relaxed_in": "r²SCAN+U (U = 1.4 eV on Ti)", "starting_structure": "a calculated one from the Materials Project"}, "ground_state": {"method": "r²SCAN+U", "program": "dft", "energy_above_hull_meV_per_atom": 94, "magnetic_order": "ferromagnetic", "kind_of_order_is_decided_in_this_method": false}, "notes_on_the_results": {"notes": ["The anisotropy is not settled, since r²SCAN loses the gap that the crystal has in its ground state; and since the spins' response to spin–orbit coupling could not be solved in second variation. The finest k-mesh has 245 points, with a smearing of 0.1 eV.", "The remaining notes are on the crystal's structure and ground state.", "The crystal's relaxation began in space group R-3m with 13 atoms in the primitive cell, and didn't keep that symmetry.", "The magnetic order is undecided, since the lowest states are too close to rank with confidence."]}, "run_times": {"this_calculation": ["r²SCAN single point with force-theorem magnetic anisotropy, stopped by an error (13 atoms, 100 k-points, spin-polarised): 33 s on 16 vCPUs (AMD EPYC).", "r²SCAN single point (13 atoms, 100 k-points, spin-polarised): 50 s on 4 vCPUs (AMD EPYC).", "r²SCAN single point (13 atoms, 245 k-points, spin-polarised): 29 s on 16 vCPUs (AMD EPYC).", "pymatgen, Ewald sums of magnetic dipoles: 1 s on 4 vCPUs (AMD EPYC).", "Together these used 20 vCPU-minutes."]}}